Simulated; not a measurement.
{"formula": "Pd2CuAs", "space_group": "Fm-3m", "property": "plasma frequency and Fermi velocity", "method": {"name": "r²SCAN", "program": "The DFT code and BoltzTraP2 26.3.1", "known_error": "In our tests on 28 metals, its plasma frequencies missed the measured ones by 13% in the median and were mostly too high, most of all in the magnets Fe and FeSn, at 1.7 and 2.6 times the measured."}, "notes": ["BoltzTraP2 interpolated the bands from 120 irreducible k-points. The sums over the Fermi surface are at 300 K, without spin–orbit coupling. The plasma frequency is Drude's, unscreened. All electrons are taken to have one mean free path λ, which isn't calculated. Correlations that make electrons heavier are left out."], "structure": {"cell": {"a": 6.125}, "sites": [["Pd", "8c", 0.25, 0.25, 0.25], ["Cu", "4a", 0, 0, 0], ["As", "4b", 0.5, 0.5, 0.5]], "relaxed_in": "r²SCAN", "starting_structure": "a calculated one from the Alexandria database"}, "values": {"plasma_frequency_eV": 6.02, "rms_fermi_velocity_1e5_m_per_s": 7.33, "resistivity_times_mean_free_path_1e-16_ohm_m2": 9.98}, "ground_state": {"method": "r²SCAN", "program": "dft", "energy_above_hull_meV_per_atom": 91, "magnetic_order": "none"}, "notes_on_the_results": {"notes": ["On their own k-mesh, these sums have 0.37 states per eV and atom at the Fermi level."]}, "run_times": {"this_property": ["r²SCAN single point with band energies, 3 runs (4 atoms, 9×9×9 k-mesh): from 6 s (bands at 56 k-points) to 14 s (bands at 320 k-points) on 4 vCPUs (Intel Xeon), summing to 28 s.", "BoltzTraP2, band interpolation and Boltzmann transport, 2 runs (4 atoms, 3 bands): 5 s (56 irreducible k-points) and 5 s (120 irreducible k-points) on 4 vCPUs (AMD EPYC).", "Together these used 2.5 vCPU-minutes."]}}